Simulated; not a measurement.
{"formula": "Ge2TeSe", "space_group": "R-3m", "property": "point defect", "of": {"defect": "Te vacancy"}, "method": {"name": "r²SCAN supercell at one k-point, searched from several starting structures in PBEsol, corrected for its size, and set against HSE06's band edges", "program": "VASP 6.6.1, with our DFT code for the band edges and the permittivity, and pydefect 0.10.1 for the correction", "known_error": "Seven anion vacancies' levels were 0.6 eV from measured ones on average; formation energies were 0.5 eV off for Schottky and Frenkel pairs, nearly all in halides, and a like calculation of neutral oxygen vacancies was 0.8 eV off."}, "notes": ["The band edges are HSE06's, by our DFT code, 0.5 eV apart. Aligned by the mean electrostatic potential, HSE06's valence-band top lies 0.12 eV below r²SCAN's, and its conduction-band bottom 0.13 eV above r²SCAN's, whose gap is 0.29 eV with the supercell's settings. These values leave out spin–orbit coupling, which narrows the ground state's gap by 0.13 eV. Unless it is said below, a deep level stays put while those edges move, so its depth changes by that edge's shift.", "Only the nearest neighbours are listed, so longer bonds may be left out.", "The remaining notes are on the crystal's structure and ground state.", "The ground state's two gaps alone don't show whether spin–orbit coupling has inverted the bands.", "With spin–orbit coupling a gap in r²SCAN is usually too narrow, unless the bands are inverted, so it needn't be nearer the real one than the gap without."], "caution": "Some of these results are doubtful; see the notes after them.", "values": {"stable_charges": null, "transition_levels": null, "formation_energy_with_fermi_level_at_valence_band_top_eV": null, "formation_energy_with_fermi_level_in_mid_gap_eV": null}, "structure": {"cell": {"a": 4.108, "c": 20.02}, "sites": [["Ge", "6c", 0, 0, 0.2447], ["Te", "3a", 0, 0, 0], ["Se", "3b", 0, 0, 0.5]], "relaxed_in": "r²SCAN", "starting_structure": "a calculated one from the Materials Project"}, "ground_state": {"method": "r²SCAN", "program": "our DFT code", "energy_above_hull_meV_per_atom": 97, "magnetic_order": "none"}, "notes_on_the_results": {"notes": ["By its imaginary polar vibration the perfect crystal would distort at 0 K, and these numbers are for the undistorted form.", "Charges from +2 to 0 were calculated, in a supercell of 48 atoms whose images lie 10.8 Å apart. There, at one mean-value k-point, away from Γ, VASP relaxed eight defect structures with PBEsol, and then, with r²SCAN, the best at each charge that the defect held. A relaxation stops, often at its first step in the second functional, once it is predicted to gain under 4 meV more in the first or 8 meV in the second, and that gain is counted. One that runs out of steps may have up to 50 meV left. The size correction (after Kumagai and Oba) uses a static permittivity taken as over 200. In our DFT code's perturbation theory with r²SCAN a polar vibration is imaginary, at 124i cm⁻¹, so the crystal has no static permittivity of its own, and that vibration is taken as real and very soft. Across a direct gap of only 0.30 eV that permittivity may be too large, and so the correction too small.", "The defect's levels aren't settled, since the perfect crystal itself gains by the distortion that the defect sets off.", "What follows is what came out all the same, and none of it is settled. Started from the distortion around one of the defect's states, the perfect supercell falls by 0.27 eV in PBEsol, and each state's energy may hold a gain of that kind. As the Fermi level rises through the gap, the defect's charge goes from +2 to 0. (+2/0) lies 0.13 eV above the valence-band top and 0.41 eV below the conduction-band bottom. It takes more than one electron at once (negative U), and there the charge +1 lies 0.15 eV higher.", "At a charge of +2, its 6 nearest Ge (at first 2.96 Å away) move about 0.1 Å outwards. At a charge of 0, its 6 nearest Ge (at first 2.96 Å away) move by up to 0.2 Å outwards and 0.8 Å inwards.", "Formation energy, not settled: 1.05 eV with the Fermi level in mid-gap (0.79 eV at the valence-band top and 1.05 eV at the conduction-band bottom), under the conditions of growth that favour the defect most, with a chemical potential, counted from the element at 0 K, of −0.13 eV for Te, in equilibrium with elemental Ge and solid GeSe₂ from the Materials Project. These energies put the crystal 97 meV per atom above its competing phases of other formulas, so it is taken as level with them, which narrows the chemical potentials' range or fixes them.", "At a charge of +1 the defect can capture a hole from the valence-band top, which frees 0.28 eV. Its luminescence isn't settled, since its levels aren't, so these numbers are only for information. The atoms then move, by 19.3 amu^½ Å in mass-weighted distance, and give 0.47 eV to phonons, which is more than that, so it gives off no light. By the forces that set off that motion, the phonons' mean energy is 7 meV, and so the Huang–Rhys factor is 67. The two states' parabolas cross 0.02 eV up, which is the classical barrier to capture without light. Any error in HSE06's gap passes into these energies. This capture is at the level (+2/+1), 0.28 eV above the valence-band top and 0.26 eV below the conduction-band bottom. That isn't among the levels above, since the state at a charge of +1 misses being stable by 0.15 eV where it comes nearest. In that state, with one unpaired electron and 47% of the atoms' spin on two Ge, one Ge atom nearby moves 1.1 Å towards the site, and then has 2 Se at 2.53 to 2.65 Å, 1 Ge at 2.92 Å and 1 Te at 3.25 Å.", "No run was made at a negative charge, since the search stops where PBEsol shows no level of the defect's own for more electrons, so such a state isn't ruled out. That near the valence-band top, and at so high a charge, (+2/0) may not lie in the gap at all, given the error of the correction for the cell's size.", "The remaining notes are on the crystal's structure and ground state.", "In r²SCAN, a gap as narrow as this crystal's is often half the real one, or less."]}, "run_times": {"this_property": ["Our DFT code, HSE06 single point with band energies, 2 runs (4 atoms, 196 k-points, bands at 5 k-points): 27 to 28 s each on 16 vCPUs (AMD EPYC).", "Our DFT code, r²SCAN single point with band energies (4 atoms, 196 k-points, bands at 4 k-points): 3 s on 4 vCPUs (AMD EPYC 9R05).", "Our DFT code, r²SCAN DFPT Γ-point phonons, permittivity and Born charges with their ground state (4 atoms, 500 k-points, 1,372-point k-mesh for the density and further k-points of its own for the field's response): 2.1 min on 16 vCPUs (AMD EPYC).", "pydefect, finite-size charge corrections, 9 runs: 2 to 3 s each on 4 vCPUs, summing to 22 s.", "Its runs, timed or not, include those on the perfect crystal, and any on an element, but not those behind its hull of competing phases."]}}